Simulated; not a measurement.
{"material": "amorphous As₅₀Te₅₀", "nominal_atomic_percent": {"As": 50.0, "Te": 50.0}, "how_its_cells_were_made": "A learned potential (a NEP) cooled 6 melts of about 100 atoms (starting temperature 1200 K) at 0.7 K/ps, under 0.3 GPa, and another, PET-MAD, annealed them. VASP, in r²SCAN+rVV10 without spin, then relaxed each glass's atoms and volume at 0 K. The melts were cooled under a load, which was chosen to bring six trial glasses near their measured densities. So fast a quench leaves more disorder than a real glass has, and the composition may really crystallise or unmix.", "cell": "Number 2 of 6. One cell's values scatter about the glass's.", "atoms_in_the_cell": {"As": 50, "Te": 50}, "structure": {"method": "A learned potential's quench, last relaxed in r²SCAN+rVV10 by our DFT code.", "cubic_cell_side_angstrom": 14.674, "positions_angstrom": {"As": [[8.82, 6.6, 5.47], [13.0, 3.73, 10.23], [7.92, 13.61, 14.36], [2.11, 4.67, 13.9], [4.34, 4.97, 11.65], [0.06, 8.86, 10.81], [12.71, 2.26, 4.93], [14.31, 2.82, 1.79], [9.07, 1.09, 13.86], [11.45, 2.45, 8.76], [0.59, 8.8, 8.46], [0.43, 8.24, 5.35], [2.08, 14.19, 12.57], [8.51, 13.76, 7.18], [1.88, 12.03, 7.68], [5.93, 14.47, 13.21], [7.1, 8.35, 5.02], [3.45, 1.51, 11.99], [12.76, 2.33, 14.58], [11.65, 10.77, 10.43], [10.55, 8.61, 3.54], [8.29, 0.51, 9.24], [11.45, 3.67, 6.57], [8.82, 6.73, 12.52], [10.21, 6.97, 1.69], [2.11, 0.52, 8.88], [12.96, 11.19, 13.83], [3.32, 7.13, 10.98], [7.28, 1.81, 12.28], [11.1, 3.86, 11.87], [3.72, 14.28, 1.87], [5.63, 12.8, 2.51], [13.35, 8.39, 1.75], [8.46, 11.54, 8.29], [1.86, 2.53, 10.35], [4.44, 9.38, 2.39], [5.61, 5.83, 13.57], [8.33, 9.62, 3.29], [2.79, 9.03, 5.72], [0.89, 3.8, 6.9], [12.37, 8.39, 10.09], [12.6, 4.03, 3.18], [5.46, 1.26, 1.19], [14.28, 11.06, 8.12], [5.46, 2.82, 3.18], [3.94, 5.49, 0.71], [7.38, 14.47, 1.97], [3.52, 13.13, 14.33], [13.54, 10.18, 5.96], [2.85, 9.75, 8.06]], "Te": [[6.44, 5.28, 10.14], [11.85, 8.75, 7.44], [6.41, 8.01, 9.22], [11.39, 6.39, 12.78], [3.01, 12.23, 11.13], [13.74, 12.04, 11.47], [10.56, 10.59, 12.85], [10.98, 0.66, 3.72], [1.25, 4.6, 4.45], [7.22, 4.85, 6.69], [8.93, 12.98, 10.58], [9.69, 4.19, 9.66], [8.94, 5.24, 3.22], [0.43, 0.12, 5.32], [5.9, 11.03, 8.19], [5.7, 11.79, 5.24], [7.18, 3.74, 14.1], [2.4, 5.66, 8.19], [6.02, 10.81, 0.8], [8.53, 2.58, 5.64], [14.22, 1.67, 11.29], [0.9, 9.21, 2.96], [5.7, 7.19, 3.1], [0.86, 6.43, 11.6], [14.06, 8.77, 13.96], [14.3, 0.29, 8.04], [1.29, 11.87, 0.47], [4.93, 2.83, 8.4], [10.93, 0.36, 12.21], [12.63, 14.38, 14.66], [2.47, 2.15, 14.4], [1.56, 12.2, 5.06], [11.12, 13.54, 7.51], [4.37, 8.86, 12.78], [8.3, 7.96, 0.15], [10.77, 3.17, 1.47], [8.64, 8.86, 10.83], [3.96, 6.68, 6.19], [3.03, 8.05, 0.42], [13.35, 5.44, 6.77], [0.0, 13.74, 2.05], [5.92, 12.47, 11.42], [5.66, 0.26, 9.33], [11.74, 10.44, 2.07], [2.82, 2.57, 3.3], [3.09, 1.55, 6.66], [0.13, 5.21, 0.85], [11.76, 12.9, 4.9], [6.27, 1.11, 5.01], [8.47, 11.88, 4.69]]}}, "density": {"method": "The volume that VASP's r²SCAN+rVV10 gave after the learned potential's quench.", "known_error": "It was about 4% under the measured density in 32 chalcogenide glasses and films.", "g_per_cm3": 5.32}, "thermal_conductivity": {"method": "Calculated by the harmonic theory of Allen and Feldman, in r²SCAN+rVV10 without spin, by our plane-wave PAW DFT code. That relaxed the cell's atoms again at its volume, to 0.003 eV/Å, and found its force constants by perturbation theory, at 300 eV and Γ. They were interpolated to 4×4×4 wavevectors, with the long-ranged forces of the Born charges. A mode's diffusivity sums its couplings to the others by the heat flux, and we gave that sum's delta function a Gaussian's standard deviation of 0.31 meV, which is four spacings of the lower half of the modes. The modes have Bose–Einstein statistics, and the structure is frozen at every temperature. Anharmonicity, the long free paths of sound waves, any electrons' heat and a film's interfaces are left out.", "known_error": "It usually reads low, and it failed its check on changes. For about 35 chalcogenide glasses and films at room temperature, it gave a median of about 0.75 of the measured value, and 0.6 to 1.15 for eight in ten. Most bulk selenides read about 0.7, as did Ge₂Sb₂Te₅, the best-measured film, while one laboratory's films and two Te-rich glasses mostly read high. It followed the changes among bulk Ge–Ga–Se glasses, but among like tellurides it did worse than assuming none. Other temperatures are unchecked, and many such glasses soften or crystallise below 600 K.", "at_300_k_w_per_m_k": 0.139, "along_x_y_and_z_at_300_k_w_per_m_k": [0.141, 0.128, 0.147], "by_temperature_w_per_m_k": {"100 K": 0.13, "150 K": 0.135, "200 K": 0.137, "250 K": 0.138, "300 K": 0.139, "400 K": 0.139, "500 K": 0.139, "600 K": 0.14}}, "dielectric_response": {"method": "Perturbation theory in r²SCAN+rVV10 by our DFT code, on one shifted k-point, with the ions' part from the harmonic modes at Γ. One soft mode can dominate that part in a cell.", "known_error": "These weren't checked against measurements, and defect levels in a quenched cell's gap can inflate them. In 99 chalcogenide cells the electronic constant was a median 6% above that of a method in VASP, and the static one 9%. In this cell, the program warned that the k-points may be too few for this response.", "electronic_dielectric_constant": 17.0, "static_dielectric_constant": 25.8, "mean_born_charges_e": {"As": 0.58, "Te": -0.58}}, "run_times": ["r²SCAN+rVV10 relaxation, perturbation theory with a field and Allen–Feldman sums in our DFT code (100 atoms): 1,216 s on 16 vCPUs (AMD EPYC)."]}